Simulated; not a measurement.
{"formula": "CrO3", "space_group": "Ama2", "property": "point defect", "of": {"defect": "O vacancy", "site": ["O", "4b", 0.25, 0.2778, 0.1313]}, "method": {"name": "r²SCAN+rVV10 supercell at one k-point, searched from several starting structures in PBEsol, corrected for its size, and set against HSE06's band edges", "program": "VASP 6.6.1, with our DFT code for the band edges and the permittivity, our DFT code for the search for higher spins, and pydefect 0.10.1 for the correction", "known_error": "Seven anion vacancies' levels were 0.6 eV from measured ones on average; formation energies were 0.5 eV off for Schottky and Frenkel pairs, nearly all in halides, and a like calculation of neutral oxygen vacancies was 0.8 eV off."}, "notes": ["The remaining notes are on the crystal's structure and ground state.", "The gap in r²SCAN+rVV10 is typically 20 to 30% too narrow, by our tests."], "caution": "Some of these results are doubtful; see the notes after them.", "structure": {"cell": {"a": 5.684, "b": 8.253, "c": 4.683}, "sites": [["Cr", "4b", 0.25, 0.1033, 0], ["O", "4a", 0, 0, 0.1158], ["O", "4b", 0.25, 0.1192, 0.6679], ["O", "4b", 0.25, 0.2778, 0.1313]], "relaxed_in": "r²SCAN+rVV10", "starting_structure": "a calculated one from the Materials Project"}, "values": {"host_band_gap_eV": 3.41, "stable_charges": [2, 1, 0], "further_charges_may_be_stable": true, "transition_levels": [{"charges": "+2/+1", "above_valence_band_eV": null, "below_conduction_band_eV": null}, {"charges": "+1/0", "above_valence_band_eV": 1.97, "below_conduction_band_eV": 1.44}], "formation_energy_with_fermi_level_at_valence_band_top_eV": {"+2": null, "+1": -1.04, "0": 0.94}, "formation_energy_with_fermi_level_in_mid_gap_eV": 0.67, "growth_for_these_energies": {"chemical_potentials_from_elements_at_0_K_eV": {"O": 0.0}, "in_equilibrium_with": ["the phases into which the crystal would decompose, in its place"]}, "unpaired_electrons": {"+2": 0, "+1": 1, "0": 2}}, "ground_state": {"method": "r²SCAN+rVV10", "program": "our DFT code", "energy_above_hull_meV_per_atom": 43, "magnetic_order": "none"}, "notes_on_the_results": {"notes": ["Charges from +2 to 0 were calculated, in a supercell of 64 atoms whose images lie 10.0 Å apart. There, at one mean-value k-point, away from Γ, VASP relaxed seven defect structures with PBEsol, and then, with r²SCAN+rVV10, the best at each charge that the defect held. A relaxation stops, often at its first step in the second functional, once it is predicted to gain under 4 meV more in the first or 8 meV in the second, and that gain is counted. One that runs out of steps may have up to 50 meV left. The size correction (after Kumagai and Oba) uses a static permittivity of 3.9 to 11.0 by axis. Of the two sites on which it settled, it is on the one that is lowest at a charge of +2, by 0.33 eV in PBEsol. Its other charges were started only there, and on another site its levels may differ.", "Aligned by the mean electrostatic potential, HSE06's valence-band top lies 0.73 eV below r²SCAN+rVV10's, and its conduction-band bottom 0.46 eV above r²SCAN+rVV10's, whose gap is 2.22 eV with the supercell's settings. Unless it is said below, a deep level stays put while those edges move, so its depth changes by that edge's shift.", "At a charge of +2, one O atom nearby moves 1.8 Å, to lie between two empty sites, and then has 1 Cr at 1.55 Å. At a charge of +1, with one unpaired electron and 69% of the atoms' spin on two Cr, one O atom nearby moves 2.1 Å, into the empty site (so that the vacancy is then on that atom's site), and then has 1 Cr at 1.55 Å. At a charge of 0, with two unpaired electrons and 69% of the atoms' spin on two Cr, one O atom nearby moves 1.9 Å, into the empty site (so that the vacancy is then on that atom's site), and then has 1 Cr at 1.56 Å.", "By these energies the crystal can't form from O₂ at 1000 K and 1 bar (−1.10 eV for O), so, of the growths that its competing phases allow, the one that needs the least of that gas is taken, whether or not it is the best. These energies put the crystal 28 meV per atom above its competing phases of other formulas, which is within the functional's error, so it is taken as level with them, which narrows the chemical potentials' range or fixes them.", "Where a closed shell's last filled and first empty orbitals lay close in energy and were at least partly localised, our DFT code relaxed it in r²SCAN+rVV10 both without spin and as a triplet. For the charge of 0, where they lay 0.27 eV apart, the triplet was then relaxed in VASP too, and there it lies 1.32 eV lower than the closed shell once the spread carriers have moved with the band edges (0.40 eV lower before), and so takes its place. No state with opposed spins and no net moment was sought.", "It didn't settle on every site, so a lower one may have been missed. No run was made at a negative charge, since the search stops where PBEsol shows no level of the defect's own for more electrons, so such a state isn't ruled out.", "With the Fermi level near enough to the valence-band top its energy is below zero, so it would form until it had pushed the Fermi level back.", "Each charge's spin was chosen at a k-point that splits degenerate levels, and in PBEsol unless another came close there or a triplet was run as above, so a higher one may be the true one. At a charge of +1 and 0 the vacancy has moved from the site that is named to a neighbouring one, which may be of another kind. Only the nearest neighbours are listed, so longer bonds may be left out. In such a compound of Cr, HSE06's gap may be too wide as well as too narrow, and the levels' depths err with it. The edges' error also passes into the formation energies of charged states, and of those with a shallow or localised carrier.", "At one or more charges, the potentials at the distant atoms, on which the correction for the supercell's size is aligned, disagree among themselves. So that correction is unusually uncertain there, and the values that it's likeliest to spoil aren't given."]}, "run_times": {"this_property": ["Our DFT code, r²SCAN single point, 2 runs (8 atoms): 6 s (90 k-points) and 12 s (384 k-points) on 4 vCPUs (AMD EPYC).", "Our DFT code, r²SCAN single point with band energies, 3 runs (8 atoms, 90 k-points): from 8 s (bands at 34 k-points) to 14 s (bands at 103 k-points) on 4 vCPUs (AMD EPYC), summing to 33 s.", "Our DFT code, HSE06 single point with band energies (8 atoms, 90 k-points, bands at 2 k-points): 33 s on 16 vCPUs (AMD EPYC).", "Our DFT code, r²SCAN single point with band energies (8 atoms, 180 k-points, bands at 4 k-points): 7 s on 4 vCPUs (AMD EPYC).", "Our DFT code, r²SCAN DFPT Γ-point phonons, permittivity and Born charges with their ground state (8 atoms, 144 k-points, further k-points of its own for the field's response): 13 s on 16 vCPUs (AMD EPYC).", "pydefect, finite-size charge corrections, 10 runs: 2 to 4 s each on 4 vCPUs (AMD EPYC), summing to 26 s.", "Our DFT code, r²SCAN+rVV10 relaxation of a supercell's atoms, to compare its spins, 2 runs (63 atoms, 1 k-point): 34 s (2 steps) and 3.1 min (spin-polarised, 7 steps) on 4 vCPUs (Intel Xeon).", "Its runs, timed or not, include those on the perfect crystal, and any on an element, but not those behind its hull of competing phases."]}}